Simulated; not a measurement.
{"formula": "V2Te2O9", "space_group": "P2_1/c", "property": "point defect", "of": {"defect": "Sb on Te's site", "site": ["Te", "4e", 0.4565, 0.2207, 0.5623]}, "method": {"name": "r²SCAN supercell at one k-point, searched from several starting structures in PBEsol, corrected for its size, and set against HSE06's band edges", "program": "VASP 6.6.1, with our DFT code for the band edges and the permittivity, and pydefect 0.10.1 for the correction"}, "notes": ["Charges from +1 to −1 were calculated, in a supercell of 104 atoms whose images lie 12.0 Å apart. There, at one mean-value k-point, away from Γ, VASP relaxed nine defect structures with PBEsol, and then, with r²SCAN, the best at each charge that the defect held. A relaxation stops, often at its first step in the second functional, once it is predicted to gain under 4 meV more in the first or 8 meV in the second, and that gain is counted. One that runs out of steps may have up to 50 meV left. The size correction (after Kumagai and Oba) uses a static permittivity of 14 to 22 by axis. Of two sites it is on the one that is lowest at a charge of −1, by 0.20 eV in PBEsol. Its other charges were started only there, and on another site its levels may differ.", "Only the nearest neighbours are listed, so longer bonds may be left out. In such a compound of V, HSE06's gap may be too wide as well as too narrow, and the levels' depths err with it. The edges' error also passes into the formation energies of charged states, and of those with a shallow or localised carrier.", "The remaining notes are on the crystal's structure and ground state.", "In our tests on thirteen oxides of pentavalent V, the gap in r²SCAN was from 13% narrower than the measured one to 30% wider, and more often wider."], "structure": {"cell": {"a": 7.23, "b": 9.583, "c": 10.112, "beta": 93.96}, "sites": [["V", "4e", -0.0012, 0.249, 0.0397], ["V", "4e", 0.2915, 0.537, 0.2645], ["Te", "4e", 0.1377, 0.0205, 0.2881], ["Te", "4e", 0.4565, 0.2207, 0.5623], ["O", "4e", 0.0727, 0.6378, 0.57], ["O", "4e", 0.0611, 0.6394, 0.3058], ["O", "4e", 0.0951, 0.0601, 0.6739], ["O", "4e", 0.1695, 0.1512, 0.4292], ["O", "4e", 0.1906, 0.6417, 0.9498], ["O", "4e", 0.2435, 0.1963, 0.125], ["O", "4e", 0.3472, 0.0422, 0.8983], ["O", "4e", 0.4081, 0.7024, 0.2802], ["O", "4e", 0.4452, 0.0418, 0.6433]], "relaxed_in": "r²SCAN", "starting_structure": "a measured one from the Crystallography Open Database"}, "values": {"host_band_gap_eV": 3.23, "stable_charges": [1, -1], "transition_levels": [{"charges": "+1/-1", "above_valence_band_eV": 1.18, "below_conduction_band_eV": 2.05}], "formation_energy_with_fermi_level_at_valence_band_top_eV": {"+1": 0.43, "0": 1.76, "-1": 2.8}, "formation_energy_with_fermi_level_in_mid_gap_eV": 1.18, "growth_for_these_energies": {"favours_the_defect": "most", "chemical_potentials_from_elements_at_0_K_eV": {"Sb": -1.95, "Te": -0.51}, "in_equilibrium_with": ["solid TeO₂ from our own calculations", "solid V₇Sb₃O₂₄ (structure by analogy)", "solid VO(TeO₃) from the Materials Project"]}, "capture_of_a_carrier": {"charge_before": 0, "captures": "electron", "zero_phonon_line_eV": 2.19, "relaxation_energy_eV": 0.77, "mean_phonon_energy_meV": 66, "huang_rhys_factor": 11.7, "classical_barrier_to_nonradiative_capture_eV": 0.65, "emission_peak_if_radiative_eV": 1.42, "emission_width_at_300_K_eV": 0.58}}, "ground_state": {"method": "r²SCAN", "program": "our DFT code", "energy_above_hull_meV_per_atom": 0, "magnetic_order": "none"}, "notes_on_the_results": {"notes": ["Aligned by the mean electrostatic potential, HSE06's valence-band top lies 0.51 eV below r²SCAN's, and its conduction-band bottom 0.56 eV above r²SCAN's, whose gap is 2.16 eV with the supercell's settings. These values leave out spin–orbit coupling, which hardly changes the ground state's gap. Unless it is said below, a deep level stays put while those edges move, so its depth changes by that edge's shift.", "The level (+1/−1) takes more than one electron at once (negative U), and there the charge 0 lies 0.14 eV higher.", "At a charge of −1, it has 3 O at 1.99 to 2.05 Å, where Te had 3 O at 1.88 to 1.95 Å. At a charge of +1, it has 6 O at 1.93 to 2.23 Å, where Te had 3 O at 1.88 to 1.95 Å, and 2 O atoms have moved 0.7 to 0.8 Å towards the defect's site.", "At a charge of 0 the defect can capture an electron from the conduction-band bottom, which frees 2.19 eV. The atoms then move, by 3.4 amu^½ Å in mass-weighted distance, and give 0.77 eV to phonons, so the emission peaks at 1.42 eV. Of that relaxation, 0.25 eV is the correction for the cell's size, mostly for the ions' polarisation beyond it. The motion and its forces are only those within the cell. By the forces that set off that motion, the phonons' mean energy is 66 meV, and so the Huang–Rhys factor is 12. That makes the band 0.53 eV wide at half its height in the cold, and 0.58 eV at 300 K. The two states' parabolas cross 0.65 eV up, which is the classical barrier to capture without light. Any error in HSE06's gap passes into these energies. This capture is at the level (0/−1), 1.04 eV above the valence-band top and 2.19 eV below the conduction-band bottom. That isn't among the levels above, since the state at a charge of 0 misses being stable by 0.14 eV where it comes nearest. In that state, with one unpaired electron and 57% of the atoms' spin on one Sb and two O, it has 3 O at 1.95 to 2.00 Å, where Te had 3 O at 1.88 to 1.95 Å. Stiff modes rule the phonons' mean energy, so the Huang–Rhys factor is a lower bound. The electron is taken from its band's edge, though by this method it first traps itself in this crystal, by 0.60 eV, which would lower the zero-phonon line by as much. In our tests in GaN, this method's emission peaks were 0.15 to 0.9 eV too low.", "O₂ is taken as no richer than at 1000 K and 1 bar, and all else is at 0 K. With the Fermi level less than 0.44 eV below the conduction-band bottom its energy is below zero, so it would form until it had pushed the Fermi level back."], "on_the_method": {"known_error": "Twenty donors' levels were 0.15 eV from measured ones on average, but the seven deeper than 0.1 eV were 0.4 off and the worst 1.4; formation energies were 0.5 eV off for Schottky and Frenkel pairs, nearly all in halides, and a like calculation of neutral oxygen vacancies was 0.8 eV off."}}, "run_times": {"this_property": ["Our DFT code, r²SCAN single point (52 atoms, 16 k-points): 13 s on 16 vCPUs (AMD EPYC).", "Our DFT code, HSE06 single point with band energies (52 atoms, 16 k-points, bands at 3 k-points): 6.9 min on 32 vCPUs (AMD EPYC).", "Our DFT code, r²SCAN single point with band energies (52 atoms, 36 k-points, bands at 4 k-points): 22 s on 16 vCPUs (AMD EPYC).", "Our DFT code, r²SCAN DFPT Γ-point phonons, permittivity and Born charges with their ground state (52 atoms, 24 k-points, further k-points of its own for the field's response): 5.8 min on 16 vCPUs (AMD EPYC).", "pydefect, finite-size charge corrections, 18 runs: 2 to 3 s each on 4 vCPUs, summing to 44 s.", "Its runs, timed or not, include those on the perfect crystal, and any on an element, but not those behind its hull of competing phases."]}}